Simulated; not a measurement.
{"series": "On the (110) face of a rutile difluoride, SiHCl(CH₃)₂ hands one Cl to a metal atom, and leaves with one of the surface's halogen atoms", "what_changes": "the compound", "about": "These values are gathered from the members' own records, and the series may have further members that aren't given here. A pair of members is compared in the methods that have both. The methods disagree on it if two put it in opposite orders, each by more than any stated margin, and it's otherwise too close to tell if one is within that margin. Signs are counted likewise. A percentage is null where the mean size is within the margin. Agreement between methods doesn't show that they're right.", "quantities": [{"quantity": "the barrier from the lowest earlier minimum on the surface to the saddle, in eV", "methods_and_checks": ["A model of a step in thermal atomic layer etching. Materials and reagents are varied systematically, so this pair needn't be a known or workable etch. A star marks what is bound to the surface. Each gas is the one written molecule, though some would condense or form dimers, as those of Al and Ga do strongly. Plane-wave PAW DFT on slabs in the DFT code, with no zero-point terms. A learned potential proposed the structures, r²SCAN+rVV10 converged them, and any other method is a single point on those. This sort missed our check against the temperatures at which chlorosilanes begin to exchange Cl for F on fluoride powders, which tests only an order. Over 14 cases, the path's highest point over the free reagent in r²SCAN+rVV10 put 16 of 22 like pairs (73%) in the measured order, where the mark was 75% and chance gives 50%. No other reagent or sort of surface was tested. Si(CH₃)₄, which doesn't react, lay above SiCl₄ on 5 of the 5 fluorides that have both values, where the mark was 5 of 6. No single step's measured barrier was found. RPBE has no dispersion term, so can put a state that dispersion binds, as it does a large adsorbed molecule, far too high. The methods' agreement is therefore also counted without it. A search with twice the effort and another seed led DFT to a highest saddle or a product over 0.1 eV lower in 8 of 28 repeated cases (by up to 1.19 eV), and to another sort of outcome in 3. On bare oxides alone, it found a lower one in 4 of 7. "], "members": [{"member": "MgF₂", "note": "F* + SiHCl(CH₃)₂ → Cl* + SiHF(CH₃)₂. Si goes to a bridging F that isn't bonded to that Mg atom. In r²SCAN+rVV10 this path's own products lie 0.1 eV above the saddle. Once the gas had left, the ligand moved to another atom.", "r²SCAN+rVV10": 0.85, "HSE06-D3(BJ)": 0.89, "rev-vdW-DF2": 0.83, "RPBE": 0.91, "ωB97M-V": 0.83}, {"member": "ZnF₂", "note": "F* + SiHCl(CH₃)₂ → Cl* + SiHF(CH₃)₂. Si goes to a bridging F that isn't bonded to that Zn atom.", "r²SCAN+rVV10": 0.9, "HSE06-D3(BJ)": 0.87, "rev-vdW-DF2": 0.87, "RPBE": 0.84, "ωB97M-V": 0.83}], "agreement": {"margin": 0.03, "all methods but RPBE": {"on_each_member's_sign": {"agree": 2, "disagree": 0}, "on_each_pair's_order": {"agree": 0, "disagree": 0, "too_close_to_tell": 1}}, "all methods": {"on_each_member's_sign": {"agree": 2, "disagree": 0}, "on_each_pair's_order": {"agree": 0, "disagree": 1}}, "HSE06-D3(BJ) against r²SCAN+rVV10": {"on_each_member's_sign": {"agree": 2, "disagree": 0}, "on_each_pair's_order": {"agree": 0, "disagree": 0, "too_close_to_tell": 1}, "mean_difference": 0.005, "mean_absolute_difference_as_percent_of_the_mean_size": 4.0, "mean_absolute_difference_in_changes_between_members_as_percent_of_their_mean_size": 140.0}, "rev-vdW-DF2 against r²SCAN+rVV10": {"on_each_member's_sign": {"agree": 2, "disagree": 0}, "on_each_pair's_order": {"agree": 1, "disagree": 0}, "mean_difference": -0.025, "mean_absolute_difference_as_percent_of_the_mean_size": 2.9, "mean_absolute_difference_in_changes_between_members_as_percent_of_their_mean_size": 20.0}, "ωB97M-V against r²SCAN+rVV10": {"on_each_member's_sign": {"agree": 2, "disagree": 0}, "on_each_pair's_order": {"agree": 0, "disagree": 0, "too_close_to_tell": 1}, "mean_difference": -0.045, "mean_absolute_difference_as_percent_of_the_mean_size": 5.1, "mean_absolute_difference_in_changes_between_members_as_percent_of_their_mean_size": 100.0}, "RPBE against r²SCAN+rVV10": {"on_each_member's_sign": {"agree": 2, "disagree": 0}, "on_each_pair's_order": {"agree": 0, "disagree": 1}, "mean_difference": 0.0, "mean_absolute_difference_as_percent_of_the_mean_size": 6.9, "mean_absolute_difference_in_changes_between_members_as_percent_of_their_mean_size": 240.0}}}, {"quantity": "the largest rise on the whole way from the reactants to the products, any desorption included, in eV", "methods_and_checks": ["A model of a step in thermal atomic layer etching. Materials and reagents are varied systematically, so this pair needn't be a known or workable etch. A star marks what is bound to the surface. Each gas is the one written molecule, though some would condense or form dimers, as those of Al and Ga do strongly. Plane-wave PAW DFT on slabs in the DFT code, with no zero-point terms. A learned potential proposed the structures, r²SCAN+rVV10 converged them, and any other method is a single point on those. This sort missed our check against the temperatures at which chlorosilanes begin to exchange Cl for F on fluoride powders, which tests only an order. Over 14 cases, the path's highest point over the free reagent in r²SCAN+rVV10 put 16 of 22 like pairs (73%) in the measured order, where the mark was 75% and chance gives 50%. No other reagent or sort of surface was tested. Si(CH₃)₄, which doesn't react, lay above SiCl₄ on 5 of the 5 fluorides that have both values, where the mark was 5 of 6. No single step's measured barrier was found. RPBE has no dispersion term, so can put a state that dispersion binds, as it does a large adsorbed molecule, far too high. The methods' agreement is therefore also counted without it. A search with twice the effort and another seed led DFT to a highest saddle or a product over 0.1 eV lower in 8 of 28 repeated cases (by up to 1.19 eV), and to another sort of outcome in 3. On bare oxides alone, it found a lower one in 4 of 7. "], "members": [{"member": "MgF₂", "note": "F* + SiHCl(CH₃)₂ → Cl* + SiHF(CH₃)₂. Si goes to a bridging F that isn't bonded to that Mg atom. In r²SCAN+rVV10 this path's own products lie 0.1 eV above the saddle. Once the gas had left, the ligand moved to another atom. In r²SCAN+rVV10 it is the leaving molecule's desorption (with any later settling of the surface), after the exchange, from the most strongly bound state that a separate search found, into which no path was calculated. Along the path alone it's 0.96 eV.", "r²SCAN+rVV10": 1.3, "HSE06-D3(BJ)": 1.28, "rev-vdW-DF2": 1.11, "RPBE": 0.91, "ωB97M-V": 1.26}, {"member": "ZnF₂", "note": "F* + SiHCl(CH₃)₂ → Cl* + SiHF(CH₃)₂. Si goes to a bridging F that isn't bonded to that Zn atom. In r²SCAN+rVV10 it is the leaving molecule's desorption (with any later settling of the surface), after the exchange, from the most strongly bound state that a separate search found, into which no path was calculated. Along the path alone it's 0.90 eV.", "r²SCAN+rVV10": 1.21, "HSE06-D3(BJ)": 1.06, "rev-vdW-DF2": 0.95, "RPBE": 0.84, "ωB97M-V": 1.1}], "agreement": {"margin": 0.03, "all methods but RPBE": {"on_each_member's_sign": {"agree": 2, "disagree": 0}, "on_each_pair's_order": {"agree": 1, "disagree": 0}}, "all methods": {"on_each_member's_sign": {"agree": 2, "disagree": 0}, "on_each_pair's_order": {"agree": 1, "disagree": 0}}, "HSE06-D3(BJ) against r²SCAN+rVV10": {"on_each_member's_sign": {"agree": 2, "disagree": 0}, "on_each_pair's_order": {"agree": 1, "disagree": 0}, "mean_difference": -0.085, "mean_absolute_difference_as_percent_of_the_mean_size": 6.8, "mean_absolute_difference_in_changes_between_members_as_percent_of_their_mean_size": 144.4}, "rev-vdW-DF2 against r²SCAN+rVV10": {"on_each_member's_sign": {"agree": 2, "disagree": 0}, "on_each_pair's_order": {"agree": 1, "disagree": 0}, "mean_difference": -0.225, "mean_absolute_difference_as_percent_of_the_mean_size": 17.9, "mean_absolute_difference_in_changes_between_members_as_percent_of_their_mean_size": 77.8}, "ωB97M-V against r²SCAN+rVV10": {"on_each_member's_sign": {"agree": 2, "disagree": 0}, "on_each_pair's_order": {"agree": 1, "disagree": 0}, "mean_difference": -0.075, "mean_absolute_difference_as_percent_of_the_mean_size": 6.0, "mean_absolute_difference_in_changes_between_members_as_percent_of_their_mean_size": 77.8}, "RPBE against r²SCAN+rVV10": {"on_each_member's_sign": {"agree": 2, "disagree": 0}, "on_each_pair's_order": {"agree": 1, "disagree": 0}, "mean_difference": -0.38, "mean_absolute_difference_as_percent_of_the_mean_size": 30.3, "mean_absolute_difference_in_changes_between_members_as_percent_of_their_mean_size": 22.2}}}, {"quantity": "the saddle's energy from the gas, in eV", "methods_and_checks": ["A model of a step in thermal atomic layer etching. Materials and reagents are varied systematically, so this pair needn't be a known or workable etch. A star marks what is bound to the surface. Each gas is the one written molecule, though some would condense or form dimers, as those of Al and Ga do strongly. Plane-wave PAW DFT on slabs in the DFT code, with no zero-point terms. A learned potential proposed the structures, r²SCAN+rVV10 converged them, and any other method is a single point on those. This sort missed our check against the temperatures at which chlorosilanes begin to exchange Cl for F on fluoride powders, which tests only an order. Over 14 cases, the path's highest point over the free reagent in r²SCAN+rVV10 put 16 of 22 like pairs (73%) in the measured order, where the mark was 75% and chance gives 50%. No other reagent or sort of surface was tested. Si(CH₃)₄, which doesn't react, lay above SiCl₄ on 5 of the 5 fluorides that have both values, where the mark was 5 of 6. No single step's measured barrier was found. RPBE has no dispersion term, so can put a state that dispersion binds, as it does a large adsorbed molecule, far too high. The methods' agreement is therefore also counted without it. A search with twice the effort and another seed led DFT to a highest saddle or a product over 0.1 eV lower in 8 of 28 repeated cases (by up to 1.19 eV), and to another sort of outcome in 3. On bare oxides alone, it found a lower one in 4 of 7. "], "members": [{"member": "MgF₂", "note": "F* + SiHCl(CH₃)₂ → Cl* + SiHF(CH₃)₂. Si goes to a bridging F that isn't bonded to that Mg atom. In r²SCAN+rVV10 this path's own products lie 0.1 eV above the saddle. Once the gas had left, the ligand moved to another atom.", "r²SCAN+rVV10": -0.16, "HSE06-D3(BJ)": -0.18, "rev-vdW-DF2": -0.04, "RPBE": 0.79, "ωB97M-V": -0.16}, {"member": "ZnF₂", "note": "F* + SiHCl(CH₃)₂ → Cl* + SiHF(CH₃)₂. Si goes to a bridging F that isn't bonded to that Zn atom.", "r²SCAN+rVV10": -0.26, "HSE06-D3(BJ)": -0.19, "rev-vdW-DF2": -0.09, "RPBE": 0.81, "ωB97M-V": -0.21}], "agreement": {"margin": 0.03, "all methods but RPBE": {"on_each_member's_sign": {"agree": 2, "disagree": 0}, "on_each_pair's_order": {"agree": 0, "disagree": 0, "too_close_to_tell": 1}}, "all methods": {"on_each_member's_sign": {"agree": 0, "disagree": 2}, "on_each_pair's_order": {"agree": 0, "disagree": 0, "too_close_to_tell": 1}}, "HSE06-D3(BJ) against r²SCAN+rVV10": {"on_each_member's_sign": {"agree": 2, "disagree": 0}, "on_each_pair's_order": {"agree": 0, "disagree": 0, "too_close_to_tell": 1}, "mean_difference": 0.025, "mean_absolute_difference_as_percent_of_the_mean_size": 21.4, "mean_absolute_difference_in_changes_between_members_as_percent_of_their_mean_size": 90.0}, "rev-vdW-DF2 against r²SCAN+rVV10": {"on_each_member's_sign": {"agree": 2, "disagree": 0}, "on_each_pair's_order": {"agree": 1, "disagree": 0}, "mean_difference": 0.145, "mean_absolute_difference_as_percent_of_the_mean_size": 69.0, "mean_absolute_difference_in_changes_between_members_as_percent_of_their_mean_size": 50.0}, "ωB97M-V against r²SCAN+rVV10": {"on_each_member's_sign": {"agree": 2, "disagree": 0}, "on_each_pair's_order": {"agree": 1, "disagree": 0}, "mean_difference": 0.025, "mean_absolute_difference_as_percent_of_the_mean_size": 11.9, "mean_absolute_difference_in_changes_between_members_as_percent_of_their_mean_size": 50.0}, "RPBE against r²SCAN+rVV10": {"on_each_member's_sign": {"agree": 0, "disagree": 2}, "on_each_pair's_order": {"agree": 0, "disagree": 0, "too_close_to_tell": 1}, "mean_difference": 1.01, "mean_absolute_difference_as_percent_of_the_mean_size": 481.0, "mean_absolute_difference_in_changes_between_members_as_percent_of_their_mean_size": 120.0}}}, {"quantity": "the adsorption energy, in eV", "methods_and_checks": ["A model of a step in thermal atomic layer etching. Materials and reagents are varied systematically, so this pair needn't be a known or workable etch. A star marks what is bound to the surface. Each gas is the one written molecule, though some would condense or form dimers, as those of Al and Ga do strongly. Plane-wave PAW DFT on slabs in the DFT code, with no zero-point terms. A learned potential proposed the structures, r²SCAN+rVV10 converged them, and any other method is a single point on those. This sort missed our check against the temperatures at which chlorosilanes begin to exchange Cl for F on fluoride powders, which tests only an order. Over 14 cases, the path's highest point over the free reagent in r²SCAN+rVV10 put 16 of 22 like pairs (73%) in the measured order, where the mark was 75% and chance gives 50%. No other reagent or sort of surface was tested. Si(CH₃)₄, which doesn't react, lay above SiCl₄ on 5 of the 5 fluorides that have both values, where the mark was 5 of 6. No single step's measured barrier was found. RPBE has no dispersion term, so can put a state that dispersion binds, as it does a large adsorbed molecule, far too high. The methods' agreement is therefore also counted without it. A search with twice the effort and another seed led DFT to a highest saddle or a product over 0.1 eV lower in 8 of 28 repeated cases (by up to 1.19 eV), and to another sort of outcome in 3. On bare oxides alone, it found a lower one in 4 of 7. "], "members": [{"member": "MgF₂", "note": "F* + SiHCl(CH₃)₂ → Cl* + SiHF(CH₃)₂. Once the gas had left, the ligand moved to another atom.", "r²SCAN+rVV10": -1.01, "HSE06-D3(BJ)": -1.07, "rev-vdW-DF2": -0.87, "RPBE": -0.12, "ωB97M-V": -0.99}, {"member": "ZnF₂", "note": "F* + SiHCl(CH₃)₂ → Cl* + SiHF(CH₃)₂.", "r²SCAN+rVV10": -1.16, "HSE06-D3(BJ)": -1.06, "rev-vdW-DF2": -0.95, "RPBE": -0.03, "ωB97M-V": -1.04}], "agreement": {"margin": 0.03, "all methods but RPBE": {"on_each_member's_sign": {"agree": 2, "disagree": 0}, "on_each_pair's_order": {"agree": 0, "disagree": 0, "too_close_to_tell": 1}}, "all methods": {"on_each_member's_sign": {"agree": 1, "disagree": 0, "too_close_to_tell": 1}, "on_each_pair's_order": {"agree": 0, "disagree": 1}}, "HSE06-D3(BJ) against r²SCAN+rVV10": {"on_each_member's_sign": {"agree": 2, "disagree": 0}, "on_each_pair's_order": {"agree": 0, "disagree": 0, "too_close_to_tell": 1}, "mean_difference": 0.02, "mean_absolute_difference_as_percent_of_the_mean_size": 7.4, "mean_absolute_difference_in_changes_between_members_as_percent_of_their_mean_size": 106.7}, "rev-vdW-DF2 against r²SCAN+rVV10": {"on_each_member's_sign": {"agree": 2, "disagree": 0}, "on_each_pair's_order": {"agree": 1, "disagree": 0}, "mean_difference": 0.175, "mean_absolute_difference_as_percent_of_the_mean_size": 16.1, "mean_absolute_difference_in_changes_between_members_as_percent_of_their_mean_size": 46.7}, "ωB97M-V against r²SCAN+rVV10": {"on_each_member's_sign": {"agree": 2, "disagree": 0}, "on_each_pair's_order": {"agree": 1, "disagree": 0}, "mean_difference": 0.07, "mean_absolute_difference_as_percent_of_the_mean_size": 6.5, "mean_absolute_difference_in_changes_between_members_as_percent_of_their_mean_size": 66.7}, "RPBE against r²SCAN+rVV10": {"on_each_member's_sign": {"agree": 1, "disagree": 0, "too_close_to_tell": 1}, "on_each_pair's_order": {"agree": 0, "disagree": 1}, "mean_difference": 1.01, "mean_absolute_difference_as_percent_of_the_mean_size": 93.1, "mean_absolute_difference_in_changes_between_members_as_percent_of_their_mean_size": 160.0}}}, {"quantity": "the reaction energy, in eV", "methods_and_checks": ["A model of a step in thermal atomic layer etching. Materials and reagents are varied systematically, so this pair needn't be a known or workable etch. A star marks what is bound to the surface. Each gas is the one written molecule, though some would condense or form dimers, as those of Al and Ga do strongly. Plane-wave PAW DFT on slabs in the DFT code, with no zero-point terms. A learned potential proposed the structures, r²SCAN+rVV10 converged them, and any other method is a single point on those. This sort missed our check against the temperatures at which chlorosilanes begin to exchange Cl for F on fluoride powders, which tests only an order. Over 14 cases, the path's highest point over the free reagent in r²SCAN+rVV10 put 16 of 22 like pairs (73%) in the measured order, where the mark was 75% and chance gives 50%. No other reagent or sort of surface was tested. Si(CH₃)₄, which doesn't react, lay above SiCl₄ on 5 of the 5 fluorides that have both values, where the mark was 5 of 6. No single step's measured barrier was found. RPBE has no dispersion term, so can put a state that dispersion binds, as it does a large adsorbed molecule, far too high. The methods' agreement is therefore also counted without it. A search with twice the effort and another seed led DFT to a highest saddle or a product over 0.1 eV lower in 8 of 28 repeated cases (by up to 1.19 eV), and to another sort of outcome in 3. On bare oxides alone, it found a lower one in 4 of 7. "], "members": [{"member": "MgF₂", "note": "F* + SiHCl(CH₃)₂ → Cl* + SiHF(CH₃)₂. Once the gas had left, the ligand moved to another atom. A first search with the ligand held on the reacting atom put it 0.5 eV higher in r²SCAN+rVV10.", "r²SCAN+rVV10": -0.04, "HSE06-D3(BJ)": -0.07, "rev-vdW-DF2": 0.05, "RPBE": 0.2, "ωB97M-V": -0.06}, {"member": "ZnF₂", "note": "F* + SiHCl(CH₃)₂ → Cl* + SiHF(CH₃)₂. The surface after is in the lowest form that was found with the ligand on that atom, and not the path's own.", "r²SCAN+rVV10": -0.65, "rev-vdW-DF2": -0.65, "RPBE": -0.42, "HSE06-D3(BJ)": -0.6, "ωB97M-V": -0.67}], "agreement": {"margin": 0.03, "all methods but RPBE": {"on_each_member's_sign": {"agree": 1, "disagree": 1}, "on_each_pair's_order": {"agree": 1, "disagree": 0}}, "all methods": {"on_each_member's_sign": {"agree": 1, "disagree": 1}, "on_each_pair's_order": {"agree": 1, "disagree": 0}}, "HSE06-D3(BJ) against r²SCAN+rVV10": {"on_each_member's_sign": {"agree": 2, "disagree": 0}, "on_each_pair's_order": {"agree": 1, "disagree": 0}, "mean_difference": 0.01, "mean_absolute_difference_as_percent_of_the_mean_size": 11.6, "mean_absolute_difference_in_changes_between_members_as_percent_of_their_mean_size": 13.1}, "rev-vdW-DF2 against r²SCAN+rVV10": {"on_each_member's_sign": {"agree": 1, "disagree": 1}, "on_each_pair's_order": {"agree": 1, "disagree": 0}, "mean_difference": 0.045, "mean_absolute_difference_as_percent_of_the_mean_size": 13.0, "mean_absolute_difference_in_changes_between_members_as_percent_of_their_mean_size": 14.8}, "ωB97M-V against r²SCAN+rVV10": {"on_each_member's_sign": {"agree": 2, "disagree": 0}, "on_each_pair's_order": {"agree": 1, "disagree": 0}, "mean_difference": -0.02, "mean_absolute_difference_as_percent_of_the_mean_size": 5.8, "mean_absolute_difference_in_changes_between_members_as_percent_of_their_mean_size": 0.0}, "RPBE against r²SCAN+rVV10": {"on_each_member's_sign": {"agree": 1, "disagree": 1}, "on_each_pair's_order": {"agree": 1, "disagree": 0}, "mean_difference": 0.235, "mean_absolute_difference_as_percent_of_the_mean_size": 68.1, "mean_absolute_difference_in_changes_between_members_as_percent_of_their_mean_size": 1.6}}}]}